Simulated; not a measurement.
{"material": "amorphous SiO₂/largely crystalline HfO₂ with an oxide layer of 50% B and 50% Mg", "family": "dipole layers between amorphous silica and largely crystalline hafnia", "design": {"dopant": "Mg", "codopant": "B", "share": 50}, "added_cations_1e14_per_cm2": {"B": 3.63, "Mg": 3.63}, "method": "Learned potentials made this structure. NEP89 quenched the two films, and PET-MAD relaxed them, and then, with every mass set to 25 u, melted the middle of the stack at 5000 K, held it at 3200 K for 4.5 ps, cooled it to 1400 K in 9 ps and then to 100 K, and relaxed it. r²SCAN at 500 eV (PAW, Γ point, dipole correction) then relaxed it for up to 12 steps, towards 0.12 eV/Å. Atoms tagged 0 stayed where the potentials put them, and those tagged 2 moved as one body. The undoped stacks' and crystalline oxides' values were calculated beforehand in the DFT code, with the same PAW files. A threshold shift is the vacuum step of a blank, which is the same stack with a layer of HfO₂, less this stack's.", "check_against_measurements": "This method missed its check: for six elements, differences between mean shifts were 0.32 V off, where 0.25 was allowed and predicting no change gives 0.44. That supports a large change's direction, and not its size. The other quantities are unchecked.", "limits": "There is no silicon channel, gate metal or fixed charge, and the layer was put at the interface by hand. The potentials have no explicit long-range electrostatics. PET-MAD's energies favour large dipoles more than r²SCAN's do, so it probably exaggerates differences between layers. The slab's free faces can set its gap. The melt's height is fixed by an assumed volume for each oxide, which the added thickness mostly repeats.", "note": "This is one small glass. Its step scatters from glass to glass by 0.6 to 1.2 V, depending on the layer, so only the mean of many is a prediction. A state's shares are as the DFT code divides it among the atoms, and another division would give other shares.", "zero_of_the_shifts": "The blank only adds HfO₂ to HfO₂, which should shift nothing, yet its vacuum step lies 0.26 ± 0.05 V from that of the stack with no layer, for an unknown cause. So the zero of these shifts is unsure by about that much, and those from the blank were mostly more negative than the measured ones. This layer's mean shift is negative from the blank and positive from the stack with no layer, so the calculation doesn't show which way it moves a threshold.", "threshold_shift_of_all_cells_V": {"mean": -0.23, "standard_error": 0.079, "cells": 127, "mean_from_the_stack_with_no_layer": 0.039}, "r2SCAN": {"vacuum_step_hafnia_less_silica_eV": -0.217, "slab_gap_eV": 4.222, "highest_filled_state_shares": {"O": 0.95, "Si": 0.0, "Hf": 0.05, "B": 0.0, "Mg": 0.0}, "lowest_empty_state_shares": {"O": 0.65, "Si": 0.19, "Hf": 0.06, "B": 0.02, "Mg": 0.07}, "threshold_shift_V": -1.134, "largest_force_left_eV_per_angstrom": 0.054, "dopants": {"B": {"effective_coordination_number": 2.94, "oxygen_bond_angstrom": 1.373, "share_of_its_oxygens_on_Si": 0.45, "share_of_its_oxygens_on_Hf": 0.45}, "Mg": {"effective_coordination_number": 3.73, "oxygen_bond_angstrom": 2.005, "share_of_its_oxygens_on_Si": 0.29, "share_of_its_oxygens_on_Hf": 0.76}}, "Si_O_Si_bridges": 43, "oxygens_on_one_Si": 10, "O_O_bonds": 0}, "structure_from_the_learned_potentials": {"cell_angstrom": [10.5, 10.5, 28.0], "elements": "O O O O Si O O Si O Si O Si O O O O O Si Si O O Si Si Si O Si O O O Si O O O Si Si O O O Si O Si O O Si O Si O O Si O O O O O Si O O O O O O Si O Si Si O O O Si O O Si O O Hf O O O O O Hf O Hf Hf O O O Hf Hf O Hf Hf O O Hf Hf O O O O O O O O O Hf O O Hf Hf O O O O O O O Hf O O O Hf Hf Hf O Hf Hf O O O Hf O O O Hf O O O Hf O Hf O Hf O O O O O B Mg O O B O O B O Mg Mg O B Mg", "tags": "111010101100111010101010011111110101000001110000000000011001110011110001112212122212112122222111111122121221212212112121112111222212211221112122111111111111111111", "positions_angstrom": [[1.552, 5.635, 11.623], [7.776, 8.405, 9.518], [10.026, 2.465, 12.2], [5.884, 2.443, 5.469], [9.719, 3.229, 10.771], [0.564, 1.267, 5.384], [5.391, 3.825, 9.83], [8.22, 1.629, 8.269], [8.606, 5.989, 9.38], [5.347, 5.204, 10.739], [4.979, 0.571, 7.235], [3.121, 4.092, 7.652], [6.927, 9.509, 11.708], [0.48, 9.039, 9.536], [8.75, 7.37, 11.647], [8.508, 2.124, 5.23], [9.348, 10.052, 11.053], [9.2, 8.319, 5.846], [1.443, 7.929, 8.932], [8.0, 7.351, 5.24], [5.64, 1.08, 9.804], [5.835, 0.018, 8.488], [8.191, 8.867, 11.036], [1.862, 1.843, 8.746], [3.276, 1.653, 5.6], [4.36, 7.743, 9.053], [8.698, 2.345, 9.748], [2.901, 4.851, 9.152], [0.543, 3.821, 9.995], [1.502, 5.189, 10.087], [9.119, 4.62, 11.454], [0.897, 6.436, 9.209], [7.012, 6.582, 7.518], [8.312, 5.924, 10.975], [3.934, 6.487, 6.139], [2.911, 8.166, 9.604], [9.583, 1.3, 7.466], [5.411, 6.386, 5.445], [4.66, 1.943, 6.419], [0.157, 7.94, 5.197], [6.974, 6.236, 5.916], [1.497, 10.197, 11.652], [3.201, 2.037, 9.683], [9.424, 2.4, 13.742], [1.915, 0.639, 7.655], [9.534, 1.0, 5.863], [1.792, 3.168, 7.784], [2.84, 7.321, 5.28], [8.152, 7.243, 8.478], [7.395, 0.229, 8.081], [2.162, 9.77, 5.394], [4.149, 7.168, 7.581], [7.429, 4.682, 5.598], [3.195, 5.057, 6.364], [1.643, 8.293, 5.777], [4.76, 2.33, 11.836], [4.957, 6.58, 9.997], [9.048, 9.944, 5.595], [7.467, 2.858, 7.511], [6.788, 5.565, 11.348], [8.064, 1.453, 13.475], [4.7, 2.391, 10.157], [4.41, 3.12, 7.508], [1.981, 0.748, 6.009], [7.551, 0.199, 14.431], [0.714, 1.227, 9.77], [5.293, 9.08, 8.924], [2.888, 1.286, 15.749], [7.337, 3.072, 5.903], [9.196, 7.953, 7.449], [1.437, 8.235, 7.374], [0.366, 10.298, 10.512], [8.575, 9.435, 14.269], [0.374, 8.72, 19.196], [2.217, 0.432, 22.375], [0.465, 6.831, 22.799], [4.211, 5.593, 18.4], [2.221, 9.679, 20.791], [4.855, 0.198, 17.22], [5.718, 9.686, 20.787], [9.216, 0.434, 22.373], [5.718, 7.16, 20.988], [9.109, 9.617, 18.592], [5.717, 0.436, 22.371], [5.762, 2.874, 17.26], [3.758, 8.602, 15.697], [5.717, 1.91, 20.981], [4.097, 10.316, 15.04], [7.469, 8.273, 21.271], [7.468, 4.391, 22.744], [5.717, 5.686, 22.376], [0.469, 3.019, 21.273], [3.969, 4.39, 22.748], [10.482, 5.881, 17.938], [2.788, 4.458, 15.186], [4.083, 7.087, 16.995], [3.606, 3.326, 13.712], [7.373, 5.518, 18.347], [8.888, 5.808, 15.811], [4.164, 5.705, 15.589], [0.468, 4.389, 22.744], [9.218, 7.154, 20.978], [9.179, 8.286, 17.066], [7.471, 6.833, 22.798], [7.531, 8.394, 19.17], [7.468, 3.023, 21.27], [2.218, 7.152, 20.985], [1.232, 5.652, 14.967], [3.966, 8.271, 21.275], [9.324, 4.499, 18.67], [7.468, 9.641, 22.746], [0.466, 9.638, 22.742], [7.598, 3.118, 19.165], [2.218, 1.902, 20.983], [5.942, 0.058, 14.014], [3.961, 8.575, 19.004], [3.966, 6.832, 22.803], [5.765, 4.405, 18.697], [9.219, 1.905, 20.983], [2.084, 7.398, 17.392], [9.671, 0.92, 17.68], [0.851, 0.966, 16.475], [3.967, 3.022, 21.273], [5.825, 9.416, 18.56], [8.837, 3.594, 16.752], [2.093, 9.264, 18.438], [2.217, 5.682, 22.376], [5.717, 4.438, 20.789], [3.967, 1.582, 22.799], [3.969, 9.64, 22.748], [3.818, 1.933, 17.523], [7.467, 1.583, 22.796], [9.215, 9.682, 20.788], [10.444, 1.815, 14.857], [7.668, 1.915, 17.464], [9.219, 4.432, 20.787], [0.468, 1.58, 22.802], [8.978, 3.879, 14.348], [0.241, 7.127, 16.391], [7.517, 0.724, 15.921], [9.217, 5.685, 22.37], [0.436, 3.42, 19.143], [0.469, 8.268, 21.27], [2.22, 4.431, 20.792], [2.561, 3.566, 16.928], [7.323, 0.332, 18.637], [10.332, 7.772, 14.322], [3.965, 3.068, 19.187], [9.902, 9.05, 14.082], [7.698, 7.008, 17.174], [0.326, 9.976, 13.666], [2.753, 10.141, 13.598], [8.899, 4.466, 15.623], [2.18, 0.794, 18.181], [0.992, 9.549, 16.609], [1.546, 10.082, 13.012], [5.936, 7.934, 17.187], [6.091, 0.64, 12.077], [0.55, 6.251, 13.191], [4.411, 4.732, 11.993], [4.244, 3.495, 12.564], [2.268, 4.388, 18.785]]}, "structure_after_r2SCAN": {"cell_angstrom": [10.5, 10.5, 28.0], "elements": "O O O O Si O O Si O Si O Si O O O O O Si Si O O Si Si Si O Si O O O Si O O O Si Si O O O Si O Si O O Si O Si O O Si O O O O O Si O O O O O O Si O Si Si O O O Si O O Si O O Hf O O O O O Hf O Hf Hf O O O Hf Hf O Hf Hf O O Hf Hf O O O O O O O O O Hf O O Hf Hf O O O O O O O Hf O O O Hf Hf Hf O Hf Hf O O O Hf O O O Hf O O O Hf O Hf O Hf O O O O O B Mg O O B O O B O Mg Mg O B Mg", "tags": "111010101100111010101010011111110101000001110000000000011001110011110001112212122212112122222111111122121221212212112121112111222212211221112122111111111111111111", "positions_angstrom": [[1.611, 5.546, 11.572], [7.78, 8.41, 9.494], [10.105, 2.38, 12.099], [5.884, 2.443, 5.469], [9.749, 3.199, 10.73], [0.564, 1.267, 5.384], [5.397, 3.83, 9.791], [8.22, 1.629, 8.269], [8.613, 5.976, 9.359], [5.367, 5.184, 10.741], [4.979, 0.571, 7.235], [3.121, 4.092, 7.652], [6.921, 9.489, 11.627], [0.468, 9.016, 9.523], [8.747, 7.351, 11.601], [8.508, 2.124, 5.23], [9.366, 10.031, 11.043], [9.2, 8.319, 5.846], [1.444, 7.915, 8.931], [8.0, 7.351, 5.24], [5.641, 1.076, 9.773], [5.835, 0.018, 8.488], [8.211, 8.849, 11.014], [1.862, 1.843, 8.746], [3.276, 1.653, 5.6], [4.366, 7.731, 9.061], [8.687, 2.34, 9.734], [2.919, 4.85, 9.129], [0.547, 3.799, 9.922], [1.511, 5.156, 10.038], [9.183, 4.604, 11.428], [0.903, 6.416, 9.183], [7.012, 6.582, 7.518], [8.337, 5.894, 10.956], [3.934, 6.487, 6.139], [2.91, 8.138, 9.609], [9.583, 1.3, 7.466], [5.411, 6.386, 5.445], [4.66, 1.943, 6.419], [0.157, 7.94, 5.197], [6.974, 6.236, 5.916], [1.553, 10.206, 11.563], [3.206, 2.039, 9.672], [9.529, 2.175, 13.635], [1.915, 0.639, 7.655], [9.534, 1.0, 5.863], [1.792, 3.168, 7.784], [2.84, 7.321, 5.28], [8.152, 7.243, 8.478], [7.395, 0.229, 8.081], [2.162, 9.77, 5.394], [4.149, 7.168, 7.581], [7.429, 4.682, 5.598], [3.195, 5.057, 6.364], [1.643, 8.293, 5.777], [4.81, 2.29, 11.77], [4.976, 6.571, 10.007], [9.048, 9.944, 5.595], [7.467, 2.858, 7.511], [6.821, 5.509, 11.332], [8.176, 1.242, 13.352], [4.715, 2.393, 10.109], [4.41, 3.12, 7.508], [1.981, 0.748, 6.009], [7.664, -0.075, 14.212], [0.696, 1.222, 9.735], [5.285, 9.078, 8.916], [2.997, 0.876, 15.542], [7.337, 3.072, 5.903], [9.196, 7.953, 7.449], [1.437, 8.235, 7.374], [0.372, 10.291, 10.486], [8.705, 9.188, 13.974], [0.445, 8.3, 18.982], [2.287, -0.03, 22.17], [0.534, 6.369, 22.594], [4.296, 5.155, 18.178], [2.29, 9.217, 20.585], [4.923, -0.243, 17.012], [5.788, 9.224, 20.582], [9.286, -0.029, 22.168], [5.787, 6.697, 20.783], [9.183, 9.236, 18.412], [5.787, -0.026, 22.166], [5.853, 2.455, 17.041], [3.864, 8.144, 15.426], [5.787, 1.447, 20.776], [4.22, 9.893, 14.889], [7.538, 7.811, 21.066], [7.538, 3.929, 22.539], [5.787, 5.224, 22.171], [0.539, 2.556, 21.068], [4.038, 3.928, 22.542], [10.564, 5.52, 17.816], [2.674, 4.075, 15.073], [4.132, 6.676, 16.797], [3.406, 3.126, 13.479], [7.442, 5.105, 18.212], [8.912, 5.488, 15.736], [4.105, 5.255, 15.421], [0.537, 3.926, 22.539], [9.288, 6.692, 20.773], [9.216, 7.951, 16.875], [7.54, 6.371, 22.593], [7.61, 7.964, 18.959], [7.538, 2.561, 21.065], [2.287, 6.69, 20.78], [1.165, 5.308, 14.886], [4.036, 7.809, 21.07], [9.406, 4.112, 18.497], [7.538, 9.179, 22.541], [0.536, 9.176, 22.536], [7.671, 2.685, 18.971], [2.287, 1.44, 20.778], [6.027, -0.156, 13.889], [4.033, 8.15, 18.802], [4.035, 6.369, 22.598], [5.844, 3.973, 18.5], [9.288, 1.443, 20.778], [2.163, 7.045, 17.196], [9.756, 0.549, 17.52], [0.957, 0.635, 16.345], [4.037, 2.56, 21.067], [5.898, 8.984, 18.37], [8.915, 3.23, 16.585], [2.172, 8.883, 18.276], [2.287, 5.22, 22.171], [5.787, 3.975, 20.584], [4.036, 1.12, 22.594], [4.038, 9.178, 22.543], [3.929, 1.526, 17.3], [7.536, 1.121, 22.591], [9.285, 9.22, 20.583], [10.585, 1.578, 14.703], [7.775, 1.508, 17.283], [9.288, 3.969, 20.582], [0.537, 1.118, 22.597], [9.059, 3.638, 14.221], [0.29, 6.795, 16.279], [7.679, 0.321, 15.738], [9.287, 5.222, 22.165], [0.49, 2.977, 18.93], [0.538, 7.806, 21.065], [2.289, 3.968, 20.586], [2.539, 3.081, 16.767], [7.382, -0.09, 18.419], [10.389, 7.484, 14.195], [4.049, 2.624, 18.98], [10.032, 8.771, 13.924], [7.757, 6.644, 17.091], [0.526, 9.662, 13.589], [2.953, 9.807, 13.358], [8.958, 4.158, 15.512], [2.287, 0.409, 18.005], [1.058, 9.215, 16.452], [1.701, 9.863, 12.879], [5.986, 7.51, 16.999], [5.989, 0.552, 12.015], [0.564, 5.974, 13.129], [4.438, 4.674, 11.985], [4.199, 3.409, 12.466], [2.322, 3.913, 18.607]]}, "run_times": ["melt and quench of 2 cells with the learned potential PET-MAD, 64 runs (162 atoms): 2,674 to 4,575 s each on 4 vCPUs (AMD EPYC, Intel Xeon).", "r²SCAN relaxation, 128 runs (162 atoms): 99 to 1,332 s each on 16 vCPUs (AMD EPYC, Intel Xeon).", "HSE06 single point, 4 runs (162 atoms): 365 to 832 s each on 16 vCPUs (AMD EPYC, Intel Xeon)."]}